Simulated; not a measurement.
{"formula": "Pd3AuGa2", "space_group": "Ibam", "property": "Bader charges", "method": {"name": "r²SCAN, with Bader's analysis of the density", "program": "our DFT code", "known_error": "In our tests on over 100 crystals, our DFT code's and VASP's mean charges of an element differed by 0.01 e in the median, and by about 0.3 e at most, in perchlorates, where our DFT code's match a calculation with all the electrons."}, "notes": ["Sites are numbered by element in the order of the structure's list, and are given only where an element's atoms differ by 0.05 e or more.", "A Bader charge is not an oxidation state: in a salt it's usually smaller, and in an alloy it also counts how the atoms share the space.", "Our own script averages the atoms' charges, and gives any maximum of the density on a bond between two like atoms of a non-metal or metalloid to those atoms.", "Electrons between the atoms, as in an electride, count as an atom's unless the density has a maximum there.", "The values leave out spin–orbit coupling."], "values": {"mean_charges_e": {"Pd": -0.29, "Au": -0.4, "Ga": 0.63}, "charges_of_unlike_sites_e": {"Pd1": -0.34, "Pd2": -0.27}, "mean_basin_volumes_Å3": {"Pd": 17.5, "Au": 17.7, "Ga": 12.3}}, "structure": {"cell": {"a": 5.335, "b": 13.299, "c": 5.346}, "sites": [["Pd", "4a", 0, 0, 0.25], ["Pd", "8j", 0.2306, 0.3196, 0], ["Au", "4b", 0.5, 0, 0.25], ["Ga", "8j", 0.221, 0.1369, 0]], "relaxed_in": "r²SCAN", "starting_structure": "a calculated one from the Alexandria database"}, "ground_state": {"method": "r²SCAN", "program": "our DFT code", "energy_above_hull_meV_per_atom": 73, "magnetic_order": "none"}, "run_times": {"this_property": ["Our DFT code, r²SCAN single point with Bader charges (12 atoms, 480 k-points): 17 s on 16 vCPUs (Intel Xeon)."]}}